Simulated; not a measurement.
{"formula": "CuI", "space_group": "F-43m", "property": "relaxed structure and ground state", "method": {"name": "r²SCAN0", "program": "dft", "in_general": "The crystal is relaxed with density functional theory in a plane-wave PAW code, using r²SCAN0, a hybrid of r²SCAN with a quarter of exact exchange, with spin. DFT starts from a learned potential's guess (PET-MAD or PET-OMat) where that lies near the starting structure, and from the starting structure too where the guess goes far. A few collinear magnetic orders are tried wherever a moment survives, and the relaxation keeps the starting symmetry unless such an order lowers it. All this is at 0 K, for perfectly ordered crystals, without zero-point energy, spin–orbit coupling, a Hubbard U or long-range dispersion forces. Here r²SCAN relaxes each crystal first and searches its magnetic orders. r²SCAN0 then relaxes it again on a coarser k-mesh, and its energy is corrected to the usual mesh by the change that r²SCAN shows between the two. In HSE06, where we tested it, that leaves an error of about 2 meV per atom in an insulator, and up to 20 in a metal. Where both functionals give a crystal no moments and a gap of over 0.15 eV, and r²SCAN shows that the coarser mesh displaces its structure, that is corrected in the same way.", "caveats": ["Spin–orbit coupling, which is left out, may narrow this gap. In our tests on 207 iodides, pooled over methods from PBE and r²SCAN to hybrids and G₀W₀, it took 0.2 eV off the gap in the median, and up to 0.5."]}, "values": {"volume_Å3_per_atom": 27.83, "density_g_per_cm3": 5.68, "formation_energy_eV_per_atom": -0.44, "band_gap_eV": 3.63, "least_direct_gap_eV": 3.63, "magnetic_order": "none"}, "structure": {"cell": {"a": 6.061}, "sites": [["Cu", "4a", 0, 0, 0], ["I", "4c", 0.25, 0.25, 0.25]], "relaxed_in": "r²SCAN0", "starting_structure": "a measured one from the Crystallography Open Database", "before_relaxation": {"space_group": "F-43m", "cell": {"a": 6.054}, "sites": [["Cu", "4a", 0, 0, 0], ["I", "4c", 0.25, 0.25, 0.25]]}}, "measured": ["Measured at an unlisted temperature: a = 6.054 Å (Hull and Keen, Physical Review B, 1994; COD 9013920). The relaxed volume is 0.3% larger."], "notes_on_the_results": {"notes": ["Relaxed CuI: space group F-43m, 2 atoms in the primitive cell, 27.83 Å³ per atom, 5.68 g/cm³", "Neighbours: Cu has 4 I at 2.62 Å [CuI₄ tetrahedron]. I has 4 Cu at 2.62 Å.", "Formation energy: −0.440 eV per atom, from fcc Cu (space group Fm-3m) and solid I₂ (space group Cmce).", "Magnetism: no moments.", "r²SCAN had relaxed the crystal to 27.31 Å³ per atom.", "Band gap (r²SCAN0): 3.63 eV, direct, at Γ. Spin–orbit coupling, which is left out, may narrow this gap. In our tests on 207 iodides, pooled over methods from PBE and r²SCAN to hybrids and G₀W₀, it took 0.2 eV off the gap in the median, and up to 0.5. On this structure r²SCAN's gap is 1.61 eV, and direct."]}, "run_times": {"this_calculation": ["r²SCAN single point, 4 runs (2 atoms): from 1 s (5×5×5 k-mesh) to 4 s (6×6×6 k-mesh, spin-polarised) on 4 vCPUs, summing to 9 s.", "r²SCAN relaxation (2 atoms, 6×6×6 k-mesh, 3 steps): 5 s on 4 vCPUs (Intel Xeon 6975P-C).", "r²SCAN0 relaxation (2 atoms, 5×5×5 k-mesh, 3 steps): 26 s on 16 vCPUs (Intel Xeon).", "r²SCAN single point with band energies, 2 runs (2 atoms, 6×6×6 k-mesh): 1 s (bands at 2 k-points) and 8 s (bands at 45 k-points) on 4 vCPUs (Intel Xeon).", "r²SCAN0 single point (2 atoms, 6×6×6 k-mesh): 10 s on 16 vCPUs (Intel Xeon).", "Together these used 11 vCPU-minutes."]}}